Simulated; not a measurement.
{"formula": "BaYCuTe2Se", "space_group": "Cmcm", "property": "point defect", "of": {"defect": "Mg on Y's site"}, "method": {"name": "r²SCAN+rVV10 supercell at one k-point, searched from several starting structures in PBEsol, corrected for its size, and set against HSE06's band edges", "program": "VASP 6.6.1, with our DFT code for the band edges and the permittivity, and pydefect 0.10.1 for the correction", "known_error": "Twenty-four acceptors' levels were 0.26 eV from measured ones on average, and mostly too deep; formation energies were 0.5 eV off for Schottky and Frenkel pairs, nearly all in halides, and a like calculation of neutral oxygen vacancies was 0.8 eV off."}, "notes": ["Charges from +1 to −1 were calculated, in a supercell of 48 atoms whose images lie 9.8 Å apart. There, at one mean-value k-point, away from Γ, VASP relaxed eight defect structures with PBEsol, and then, with r²SCAN+rVV10, the best at each charge that the defect held. A relaxation stops, often at its first step in the second functional, once it is predicted to gain under 4 meV more in the first or 8 meV in the second, and that gain is counted. One that runs out of steps may have up to 50 meV left. The size correction (after Kumagai and Oba) uses a static permittivity of 13.5 to 15.3 by axis.", "Only the nearest neighbours are listed, so longer bonds may be left out.", "The remaining notes are on the crystal's structure and ground state.", "r²SCAN+rVV10 puts Cu's and Ag's filled d levels too high, so such a compound's gap is typically 0.6 to 1.1 eV too narrow, and can close.", "With spin–orbit coupling a gap in r²SCAN+rVV10 is usually too narrow, so it needn't be nearer the real one than the gap without."], "values": {"host_band_gap_eV": 1.27, "stable_charges": [0, -1], "transition_levels": [{"charges": "0/-1", "above_valence_band_eV": 0.03, "below_conduction_band_eV": 1.24, "kind": "shallow acceptor"}], "formation_energy_with_fermi_level_at_valence_band_top_eV": {"0": 1.05, "-1": 1.08}, "formation_energy_with_fermi_level_in_mid_gap_eV": 0.45, "growth_for_these_energies": {"favours_the_defect": "most", "chemical_potentials_from_elements_at_0_K_eV": {"Mg": -2.12, "Y": -4.44}, "in_equilibrium_with": ["solid BaTe from the Materials Project", "solid BaTe₂ from the Materials Project", "solid Cu₅Te₄ from our own calculations", "solid MgSe from the Materials Project"]}}, "structure": {"cell": {"a": 4.327, "b": 14.663, "c": 10.849}, "sites": [["Ba", "4c", 0, 0.2693, 0.25], ["Y", "4a", 0, 0, 0], ["Cu", "4c", 0, 0.5293, 0.25], ["Te", "8f", 0, 0.3595, 0.5609], ["Se", "4c", 0, 0.9383, 0.25]], "relaxed_in": "r²SCAN+rVV10", "starting_structure": "a calculated one from the Open Quantum Materials Database"}, "ground_state": {"method": "r²SCAN+rVV10", "program": "our DFT code", "energy_above_hull_meV_per_atom": 0, "magnetic_order": "none"}, "notes_on_the_results": {"notes": ["Aligned by the mean electrostatic potential, HSE06's valence-band top lies 0.40 eV below r²SCAN+rVV10's, and its conduction-band bottom 0.06 eV above r²SCAN+rVV10's, whose gap is 0.80 eV with the supercell's settings. These values leave out spin–orbit coupling, which narrows the ground state's gap by 0.14 eV. Unless it is said below, a deep level stays put while those edges move, so its depth changes by that edge's shift.", "The level (0/−1) is shallow: no deeper state of its hole was found by a search that began in PBEsol, and a hydrogen-like model with a calculated band mass of 0.46 free-electron masses binds it by roughly 0.03 eV.", "At a charge of −1, it has 2 Se at 2.78 Å and 4 Te at 2.98 Å, where Y had 2 Se at 2.86 Å and 4 Te at 3.06 Å.", "With the Fermi level less than 0.19 eV below the conduction-band bottom its energy is below zero, so it would form until it had pushed the Fermi level back."]}, "run_times": {"this_property": ["Our DFT code, r²SCAN single point, 2 runs (12 atoms): 13 s (48 k-points) and 18 s (120 k-points) on 4 vCPUs (AMD EPYC).", "Our DFT code, r²SCAN single point with band energies (12 atoms, 80 k-points, bands at 71 k-points): 13 s on 16 vCPUs (AMD EPYC).", "Our DFT code, r²SCAN single point with band energies (12 atoms, 80 k-points, bands at 15 k-points): 19 s on 4 vCPUs (AMD EPYC).", "Our DFT code, HSE06 single point with band energies (12 atoms, 60 k-points, bands at 2 k-points): 3.5 min on 16 vCPUs (Intel Xeon).", "Our DFT code, HSE06 single point (12 atoms, 60 k-points): 2.0 min on 16 vCPUs (Intel Xeon).", "Our DFT code, r²SCAN single point with band energies (12 atoms, 81 k-points, bands at 4 k-points): 17 s on 4 vCPUs (Intel Xeon).", "Our DFT code, r²SCAN DFPT Γ-point phonons, permittivity and Born charges with their ground state (12 atoms, 80 k-points, 240-point k-mesh for the density and further k-points of its own for the field's response): 2.9 min on 16 vCPUs (Intel Xeon).", "pydefect, finite-size charge corrections, 10 runs: 2 to 4 s each on 4 vCPUs (AMD EPYC), summing to 25 s.", "Its runs, timed or not, include those on the perfect crystal, and any on an element, but not those behind its hull of competing phases."]}}